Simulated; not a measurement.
{"formula": "MgZn7Se8", "space_group": "F-43m", "property": "point defect", "of": {"defect": "Hf on Mg's site"}, "method": {"name": "HSE06 supercell at one k-point, with the atoms relaxed from where r²SCAN left them after a search in PBEsol, and corrected for its size, with r²SCAN's changes of energy in a larger supercell of 128 atoms", "program": "VASP 6.6.1, with our DFT code for the band gap and the permittivities, and pydefect 0.10.1 for the correction", "known_error": "Twelve levels of V to Ni in five semiconductors, none an oxide or halide, lay 0.2 eV too near the valence band on average and up to 0.75; those tests had no larger supercell, no relaxation in the hybrid and no 4d or 5d guest. This method failed a later check on impurities of many sorts, though it would have passed without the cases in Ge. It missed 11 of 52 measured levels, and we allowed at most a fifth. With each missed one put at a band edge, it was off by 17% of the gap on average, and a guess of mid-gap by 24%. That leaves out 54 more, which it hadn't settled or hadn't been run for. Of the 33 in hosts other than Ge it missed 2, and was off by 9%, against that guess's 24%."}, "notes": ["Where Hf has a partly filled d or f shell, its levels are less sure, since its starting structures and spins come from semilocal functionals, and a hybrid too can misplace such a shell.", "Each charge's spin was chosen at a k-point that splits degenerate levels, and in PBEsol unless another came close there, so a higher one may be the true one. Only the nearest neighbours are listed, so longer bonds may be left out.", "Spin–orbit coupling is left out, though it is strong in the 5d shell of Hf, so any level or spin that involves that shell is less sure.", "The remaining notes are on the crystal's structure and ground state.", "The gap in r²SCAN is typically 20 to 30% too narrow, by our tests."], "caution": "Some of these results are doubtful; see the notes after them.", "values": {"host_band_gap_eV": 2.49, "stable_charges": [2, 1, 0], "further_charges_may_be_stable": true, "transition_levels": [{"charges": "+2/+1", "above_valence_band_eV": 1.74, "below_conduction_band_eV": 0.75}, {"charges": "+1/0", "above_valence_band_eV": null, "below_conduction_band_eV": null}], "capture_of_a_carrier": {"charge_before": 1, "captures": "hole", "zero_phonon_line_eV": 1.74, "relaxation_energy_eV": 0.27, "mean_phonon_energy_meV": 26, "huang_rhys_factor": 10.5, "classical_barrier_to_nonradiative_capture_eV": 1.99, "emission_peak_if_radiative_eV": 1.47, "emission_width_at_300_K_eV": 0.29}}, "structure": {"cell": {"a": 11.402}, "sites": [["Mg", "4a", 0, 0, 0], ["Zn", "4b", 0.5, 0.5, 0.5], ["Zn", "24g", 0, 0.25, 0.25], ["Se", "16e", 0.128, 0.128, 0.128], ["Se", "16e", 0.6251, 0.6251, 0.6251]], "relaxed_in": "r²SCAN", "starting_structure": "an ordered model of a disordered alloy, made by putting other elements into a structure from the Materials Project or the Crystallography Open Database and relaxing it with the learned potential PET-OMat"}, "ground_state": {"method": "r²SCAN", "program": "our DFT code", "energy_above_hull_meV_per_atom": 9, "magnetic_order": "none"}, "notes_on_the_results": {"notes": ["Charges from +2 to −2 were calculated, in a supercell of 64 atoms whose images lie 11.4 Å apart. There, at one mean-value k-point, away from Γ, VASP relaxed 21 defect structures with PBEsol, and then, with r²SCAN, the best at each charge that the defect held. A relaxation stops, often at its first step in the second functional, once it is predicted to gain under 4 meV more in the first or 8 meV in the second, and that gain is counted. One that runs out of steps may have up to 50 meV left. The size correction (after Kumagai and Oba) uses a static permittivity of 9.1.", "VASP then relaxed the perfect cell and six of the defect's structures in HSE06, on the same lattice. The perfect cell's atoms hardly moved. The valence-band top is the perfect cell's highest level, moved by r²SCAN's step from its k-point to the true top, and the gap of 2.5 eV is HSE06's by our DFT code.", "With r²SCAN, VASP also relaxed the states that are stable or nearly so in a larger supercell, of 128 atoms whose images lie 16.1 Å apart, and corrected them likewise. That changed their energies by +0.07 eV at +2, −0.04 eV at +1 and +0.04 eV at 0. HSE06 wasn't run in that cell, and its energies at those charges are given the same changes. A still larger cell might move a level by up to as much again, either way.", "As the Fermi level rises through the gap, the defect's charge goes from +2 to +1, then 0. (+2/+1) lies 1.74 eV above the valence-band top and 0.75 eV below the conduction-band bottom. (+1/0) isn't settled: at a charge of 0, a further electron may well be held like the one before it, but this method can't show by how much. It isn't known whether the defect can turn negative.", "Counting from the valence-band top, the study from r²SCAN's energies, in the same gap, has (+2/+1) at 1.72 eV; (+1/0) not settled. That study's energy at a charge of +1 isn't plain r²SCAN's, whose self-interaction tends to spread a carrier. The trapped electron's energy is taken from its orbital, as calculated in the same structure without that carrier.", "At a charge of +2, it has 4 Se at 2.52 Å, where Mg had 4 Se at 2.53 Å. At a charge of +1, with one unpaired electron and 84% of the atoms' spin on one Hf, it has 4 Se at 2.54 Å, where Mg had 4 Se at 2.53 Å.", "At a charge of 0 it can rearrange, but the best such structure that was found misses being stable by 0.42 eV where it comes nearest: it has 4 Se at 2.52 to 2.78 Å and 1 Zn at 2.70 Å, where Mg had 4 Se at 2.53 Å, and lies 0.4 Å off the site, and one Zn atom has moved 1.3 Å towards the defect's site.", "The defect's own relaxation in HSE06 gained 0.02 eV at +2, 0.01 eV at +1, 0.02 eV at 0, 0.02 eV at −1 and 0.04 eV at −2. With self-interaction taken out, the study in r²SCAN traps an electron 0.77 eV from the conduction-band bottom, at a charge of +1. Methods can differ by half an eV or more on such a carrier, even on one structure.", "At a charge of +1 the defect can capture a hole from the valence-band top, which frees 1.74 eV. The atoms then move, by 1.6 amu^½ Å in mass-weighted distance, and give 0.27 eV to phonons, so the emission peaks at 1.47 eV. Of that relaxation, 0.11 eV is the correction for the cell's size, mostly for the ions' polarisation beyond it. The motion and its forces are only those within the cell. By the forces that set off that motion, the phonons' mean energy is 26 meV, and so the Huang–Rhys factor is 11. That makes the band 0.20 eV wide at half its height in the cold, and 0.29 eV at 300 K. The two states' parabolas cross 2.0 eV up, which is the classical barrier to capture without light. Any error in HSE06's gap passes into these energies. Stiff modes rule the phonons' mean energy, so the Huang–Rhys factor is a lower bound. This isn't the light of a transition within Hf's own d or f shells, which wasn't calculated. In our one test, HSE06 put the emission of C in GaN 0.6 eV too low.", "These further numbers aren't settled. By HSE06's own states, at +2, +1, 0, −1 and −2, (+1/0) lies 0.40 eV inside the conduction band.", "HSE06 often makes so wide a gap too narrow, by a few tenths of an eV or, in the widest, by over 2 eV, so levels may lie further from one edge or both than is given, and one just inside the true gap may be missed.", "The functionals r²SCAN, HSE06 and DD-RSH-CAM agree that this defect can turn positive (a donor level), and that it is stable at a charge of +2, +1 and 0. A level counts here however deep it is, and needn't dope the crystal. Further charges may be stable in each. The one level that can be compared is (+2/+1): r²SCAN, HSE06 and DD-RSH-CAM put it 69%, 70% and 62% of the way up their gaps, and differ by 8% of the gap. Levels that aren't settled in r²SCAN, HSE06 or DD-RSH-CAM are left out of this comparison, and the functionals may differ more on those. These results aren't independent: each hybrid starts from r²SCAN's structures and spins and tries no other charge, and r²SCAN takes HSE06's band edges.", "Across a series of dopants on Mg's site in this crystal, r²SCAN and HSE06 agree on the trend of the levels that both give as values. Among 6 dopants, 12 pairs of those levels have the same charges and lie at least 5% of the gap apart in some functional, and both put 12 of these pairs in the same order. That leaves out any level that one of them doesn't settle, on which they may agree less. On whether a dopant can turn positive, negative, both or neither anywhere in the gap, they agree for 6 of the 6 whose stable charges both give. DD-RSH-CAM has too few of those levels to be compared."]}, "run_times": {"this_property": ["Our DFT code, r²SCAN single point (16 atoms, 3×3×3 k-mesh): 11 s on 4 vCPUs (AMD EPYC).", "Our DFT code, HSE06 single point with band energies (16 atoms, 3×3×3 k-mesh, bands at 1 k-point): 47 s on 16 vCPUs (AMD EPYC).", "Our DFT code, r²SCAN single point with band energies (16 atoms, 4×4×4 k-mesh, bands at 4 k-points): 15 s on 4 vCPUs (AMD EPYC).", "Our DFT code, r²SCAN DFPT Γ-point phonons, permittivity and Born charges with their ground state (16 atoms, 4×4×4 k-mesh, further k-points of its own for the field's response): 81 s on 16 vCPUs (AMD EPYC).", "pydefect, finite-size charge corrections, 35 runs: 2 to 5 s each on 4 vCPUs (AMD EPYC), summing to 94 s.", "Its runs, timed or not, include those on the perfect crystal, and the semilocal search for the defect's structures."]}}